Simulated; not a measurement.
{"formula": "Na3P", "space_group": "P6_3/mmc", "property": "Seebeck coefficient against doping and temperature", "of": {"carriers": "holes"}, "method": {"name": "Boltzmann equation at a constant relaxation time, on r²SCAN's bands with spin–orbit coupling", "program": "The DFT code and BoltzTraP2 26.3.1", "known_error": "In our tests on 18 doped crystals with gaps under 1 eV in r²SCAN, it missed 76 measured coefficients by 24 μV/K in the median, and nine in ten by under 100. Our checks add no k-points between the lines that a note describes, so a value can occasionally be off by several times what they show, above all where many bands cross near an edge, as in a supercell."}, "notes": ["Each mass is that of one parabolic band with as many holes and the same conductivity or Seebeck coefficient. Those are of the holes alone, and count the undoped crystal's own among them.", "The values without an axis are for grains of all orientations side by side.", "While one sign of carrier conducts, the coefficient depends on how the relaxation time changes with energy, and not on its length. The second set of values has scattering in proportion to the density of states, which in doped crystals missed measurements by more, nearly always falling short, and sometimes had the wrong sign.", "Doping only moves the Fermi level in the static crystal's bands, which is crude at 10²¹ per cm³. Phonon drag and polarons are left out, and whether the crystal can be so doped or so heated isn't calculated."], "caution": "Some of these results are doubtful; see the notes after them.", "structure": {"cell": {"a": 4.928, "c": 8.775}, "sites": [["Na", "2b", 0, 0, 0.25], ["Na", "4f", "1/3", "2/3", 0.5804], ["P", "2c", "1/3", "2/3", 0.25]], "relaxed_in": "r²SCAN", "starting_structure": "a measured one from the Crystallography Open Database"}, "values": {"net_doping_per_cm3": [1e+18, 1e+19, 1e+20, 1e+21], "seebeck_coefficient_microvolt_per_K": {"300 K": [691, 493, 299, 124], "600 K": [781, 583, 385, 195], "900 K": [388, 625, 434, 240]}, "seebeck_coefficient_with_scattering_by_density_of_states_microvolt_per_K": {"300 K": [608, 412, 232, 85], "600 K": [658, 519, 324, 143], "900 K": [-602, 32, 368, 187]}, "seebeck_coefficient_by_axis_microvolt_per_K": {"a": {"300 K": [694, 496, 302, 127], "600 K": [782, 584, 386, 194], "900 K": [480, 623, 430, 234]}, "c": {"300 K": [672, 474, 278, 103], "600 K": [774, 577, 380, 202], "900 K": [null, 640, 463, 278]}}, "conductivity_over_relaxation_time_1e18_per_ohm_m_s": {"300 K": [0.012, 0.12, 1.2, 13], "600 K": [0.013, 0.13, 1.3, 13], "900 K": [0.018, 0.12, 1.2, 12]}, "conductivity_over_relaxation_time_by_axis_1e18_per_ohm_m_s": {"a": {"300 K": [0.015, 0.15, 1.6, 18], "600 K": [0.017, 0.17, 1.7, 17], "900 K": [0.022, 0.16, 1.6, 16]}, "c": {"300 K": [0.0047, 0.047, 0.47, 4.3], "600 K": [0.0043, 0.043, 0.43, 4.1], "900 K": [0.01, 0.044, 0.44, 4.4]}}, "undoped_seebeck_coefficient_microvolt_per_K": {"600 K": -666, "900 K": -428}, "undoped_seebeck_coefficient_with_scattering_by_density_of_states_microvolt_per_K": {"600 K": -753, "900 K": -478}, "undoped_seebeck_coefficient_by_axis_microvolt_per_K": {"a": {"600 K": -614, "900 K": -387}, "c": {"600 K": -767, "900 K": -505}}, "undoped_conductivity_over_relaxation_time_1e18_per_ohm_m_s": {"600 K": 0.00073, "900 K": 0.031}, "undoped_conductivity_over_relaxation_time_by_axis_1e18_per_ohm_m_s": {"a": {"600 K": 0.00072, "900 K": 0.03}, "c": {"600 K": 0.00075, "900 K": 0.032}}, "undoped_carriers_of_each_sign_per_cm3": {"600 K": 4100000000000000.0, "900 K": 1.9e+17}, "fermi_level_below_the_valence_band_top_eV": {"300 K": [-0.13, -0.07, -0.01, 0.09], "600 K": [-0.32, -0.2, -0.08, 0.06], "900 K": [-0.54, -0.36, -0.18, 0.01]}, "conductivity_mass_in_electron_masses": {"300 K": [2.4, 2.4, 2.4, 2.1], "600 K": [2.2, 2.2, 2.2, 2.2], "900 K": [2.3, 2.3, 2.3, 2.3]}, "seebeck_mass_in_electron_masses": {"300 K": [4.6, 4.6, 4.7, 4.7], "600 K": [4.6, 4.6, 4.6, 4.6], "900 K": [4.5, 4.5, 4.5, 4.5]}, "highest_power_factor_over_relaxation_time_1e10_W_per_m_K2_s": {"300 K": 20, "600 K": 49, "900 K": 69}, "doping_at_that_power_factor_per_cm3": {"300 K": 1e+21, "600 K": 1e+21, "900 K": 1e+21}, "seebeck_coefficient_at_that_power_factor_microvolt_per_K": {"300 K": 124, "600 K": 195, "900 K": 240}, "gap_of_these_bands_eV": 0.97}, "ground_state": {"method": "r²SCAN", "program": "dft", "energy_above_hull_meV_per_atom": 0, "magnetic_order": "none"}, "notes_on_the_results": {"notes": ["The undoped crystal's own electrons and holes change the coefficient by 10 μV/K or more up to 10¹⁸ per cm³ at 900 K, and the second set's often at heavier doping and lower temperature too. Those values hang on the gap, and on giving electrons and holes the same relaxation time. r²SCAN usually makes a gap too narrow. HSE06 gives these bands a gap of 1.08 eV.", "The bands have a gap of 0.97 eV, against a gap of 0.98 eV without spin–orbit coupling.", "Within 0.3 eV of their top, the valence bands have maxima at Γ (one valley), at Γ (one valley, 0.03 eV lower) and at A (one valley, shared by 2 bands, 0.08 eV lower). Valleys with a barrier of under 15 meV between them count as one. Where two bands cross, the interpolation can make the crossing look like a valley.", "The sums count the calculated bands' states within 1.2 eV of the band edges, with BoltzTraP2's limit on the Fermi function's argument (fd._FD_XMAX) set to 60. For the second set, our script finds the mean squared velocity at each energy in bins of 0.005 meV, on up to eight randomly shifted k-meshes.", "BoltzTraP2 interpolated the bands from 242 k-points that symmetry leaves distinct, and misses further points near the edges by about 1 meV. The crystal's lattice planes lie up to 8.8 Å apart, so each k-point near a band edge was put on a line of 20 across the zone, at right angles to those planes. As a check, the sums were repeated with lines of half as many, and with a Fourier series that is smoother from one line to the next, each time with other random shifts. That changes the given tables of Seebeck coefficients and conductivities by 2% or less, with a coefficient's size taken as at least 86 μV/K and at most 500. Any that it changes by over 5%, or doesn't give, is null, as is an axis's coefficient wherever its conductivity is. So is any mass or power factor that rests on one, or itself changes by over 10%, or whose best doping isn't settled.", "The undoped values hang on the gap, and the coefficient above all on the assumption that electrons and holes have the same relaxation time. At 600 K they hold only for a perfect crystal, since a real one's defects can outnumber so few carriers. At 300 K so few carriers cross the gap that they aren't given.", "The highest power factor is sought among the dopings of 10¹⁷ to 10²¹ per cm³ that give the coefficient the carriers' own sign, and leave the Fermi level within 0.5 eV of the gap. At 300, 600 and 900 K it is still rising at one of those limits.", "The remaining notes are on the crystal's structure and ground state.", "At its size, the gap in r²SCAN is typically 20 to 40% too narrow, by our tests, and can be under half the real one."]}, "run_times": {"this_property": ["r²SCAN+SOC single point with band energies, 3 runs (8 atoms, 144 k-points): from 6 s (bands at 13 k-points) to 7 s (bands at 49 k-points) on 16 vCPUs (AMD EPYC), summing to 20 s.", "r²SCAN+SOC single point with band energies (8 atoms, 144 k-points, bands at 180 k-points): 52 s on 4 vCPUs (Intel Xeon).", "BoltzTraP2, band interpolation and Boltzmann transport, 3 runs (8 atoms, 6 bands): from 14 s to 16 s (both of those: 242 irreducible k-points) on 4 vCPUs (AMD EPYC), summing to 45 s.", "BoltzTraP2, band interpolation and search for valleys (8 atoms, 6 bands, 68 irreducible k-points): 2 s on 4 vCPUs (Intel Xeon).", "Together these used 12 vCPU-minutes."]}}